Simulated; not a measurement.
{"formula": "YCoGa4", "space_group": "Cmcm", "property": "orbital make-up of the electronic states", "method": {"name": "r²SCAN, with Löwdin's projections of the states", "program": "our DFT code", "known_error": "In our tests on 61 crystals, our DFT code and VASP agreed within 0.05 eV on a centre and 1 point on a share nine times in ten, but another choice of orbitals often changes a share by 10 to 60% of itself, and typically moves a centre by 0.1 eV, or by 0.3 for an early metal's d and 0.7 for a metal's p."}, "notes": ["Our DFT code projects the states on free atoms' orbitals, made orthogonal by Löwdin's method, and our own script averages over energy, so counts and shares are approximate.", "A shell's centre is the mean energy of the middle 80% of its filled states, over all its element's atoms, and its marks are the means around their 10% and 90% points. Its count includes its share of the bonds, so a formally empty shell has one too.", "Energies are from the Fermi level, and states are counted down to −12 eV, or −17 for Y 4d, Ga 4s and Ga 4p. A shell may have gaps between its marks, so its centre is a mean and needn't be a level. Weight in a distant band can pull a mark far out, and the centre too.", "Densities of states are of both spins, and are converged to about 5%, except beside narrow peaks and in dips. Those at the Fermi level are averaged over about 0.1 eV, so beside a steep edge they take in its tail.", "The rest of the states lies in shells that aren't named, such as most elements' outer s, or in no orbital, as between the atoms. Most metals' empty p shells aren't projected on, so their neighbours' counts and shares take in part of that weight.", "The d shell of Y is wide enough to take in part of the neighbours' states, so its weight in the filled states and at the Fermi level can be too high.", "The remaining notes are on the crystal's structure and ground state.", "r²SCAN puts the magnetic metals Cr, Fe and Co too low in energy beside many of their compounds, so one that has been made can seem unstable, most of all where that element is among its competing phases."], "values": {"filled_shells": {"Y 4d": {"electrons_per_atom": 2.2, "centre_eV": -2.73, "lower_mark_eV": -7.1, "upper_mark_eV": -0.6}, "Co 3d": {"electrons_per_atom": 8.0, "centre_eV": -1.57, "lower_mark_eV": -3.2, "upper_mark_eV": -0.7}, "Ga 4s": {"electrons_per_atom": 1.1, "centre_eV": -6.51, "lower_mark_eV": -9.9, "upper_mark_eV": -2.6}, "Ga 4p": {"electrons_per_atom": 2.1, "centre_eV": -3.6, "lower_mark_eV": -8.3, "upper_mark_eV": -0.8}}, "states_at_the_fermi_level_per_eV_per_atom": 0.32, "mean_states_per_eV_per_atom_in_ranges_from_the_fermi_level": {"−1.5 to 0 eV": 0.79, "−0.3 to 0 eV": 0.33, "0 to 0.3 eV": 0.32, "0 to 1.5 eV": 0.33}, "shares_at_the_fermi_level_percent": {"Ga 4p": 37, "Co 3d": 32, "Y 4d": 18, "Ga 4s": 9, "the rest": 4}, "states_at_the_fermi_level_per_eV_per_atom_of_its_element": {"Y 4d": 0.33, "Co 3d": 0.61, "Ga 4s": 0.043, "Ga 4p": 0.18}}, "structure": {"cell": {"a": 4.059, "b": 15.399, "c": 6.42}, "sites": [["Y", "4c", 0, 0.381, 0.25], ["Co", "4c", 0, 0.7231, 0.25], ["Ga", "4a", 0, 0, 0], ["Ga", "4c", 0, 0.5738, 0.25], ["Ga", "8f", 0, 0.1886, 0.0513]], "relaxed_in": "r²SCAN", "starting_structure": "a calculated one from the Alexandria database"}, "ground_state": {"method": "r²SCAN", "program": "our DFT code", "energy_above_hull_meV_per_atom": 18, "magnetic_order": "none"}, "notes_on_the_results": {"notes": ["Within 1.5 eV of the Fermi level the density of states, per eV and atom and averaged over about 0.1 eV, is highest (1.54) at −1.15 eV. It stays above half of that from −1.38 to −0.63 eV. Within 1.5 eV of the Fermi level it is lowest (0.24) at +0.80 eV."]}, "run_times": {"this_property": ["Our DFT code, r²SCAN single point with density of states (12 atoms, 486 k-points, 2,890-point k-mesh for the density of states): 59 s on 16 vCPUs (AMD EPYC)."]}}